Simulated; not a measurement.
{"formula": "Ca2AuGa3", "space_group": "Pmm2", "property": "relaxed structure and formation energy", "method": {"name": "r²SCAN", "program": "dft", "known_error": "On alloys and other crystals with few anions or none in our tests, it missed measured formation enthalpies by 0.05 eV per atom and volumes by 1.5% on average. Its competing phases and elements may have used any of our builds. Put on one zero, their energies agreed within 0.13 meV per atom in nine of ten, but about one magnetic run in fifty ended in another state."}, "notes": ["A learned potential took the relaxation's first steps, and DFT finished it. No distortion of lower symmetry was looked for, except any that an order of spins or orbitals brings, so the crystal may be unstable against one.", "The values with spin–orbit coupling rest on a further run, with no atom moved. All the others leave it out.", "The hull is built from a list of measured and predicted phases of these elements, in the same method. Most of those were relaxed by a learned potential and then loosely by DFT, which in a few left the potential's cell as it was.", "In our tests the cohesive energies of 22 transition metals missed by 0.4 eV per atom on average, and a compound carries its elements' errors in proportion.", "The states at the Fermi level are averaged over about 0.1 eV.", "A label such as Ca1 counts that element's sites, in the structure's order.", "The formation energy is relative to fcc Ca, fcc Au and α-Ga."], "values": {"formation_energy_eV_per_atom": -0.665, "energy_above_hull_meV_per_atom": 24, "cohesive_energy_eV_per_atom": 3.35, "band_gap_eV": 0.0, "states_at_fermi_level_per_eV_per_atom": 0.37, "unenhanced_sommerfeld_coefficient_mJ_per_K2_per_mol_of_atoms": 0.87, "density_g_per_cm3": 6.15, "volume_Å3_per_atom": 21.87, "magnetic_order": "none", "formation_energy_with_spin_orbit_eV_per_atom": -0.674, "band_gap_with_spin_orbit_eV": 0.0, "states_at_fermi_level_with_spin_orbit_per_eV_per_atom": 0.37, "dimensions_of_bonding": 3, "is_polar": true, "nearest_neighbours_Å": {"Ga–Ga": 2.55, "Au–Ga": 2.58, "Ca–Au": 3.16, "Ca–Ga": 3.16}, "neighbours": {"Ca1": "10 Ga (4 at 3.16, 4 at 3.20 and 2 at 3.25 Å) and 2 Au at 3.21 Å", "Ca2": "4 Au at 3.16 Å and 8 Ga (2 at 3.21, 4 at 3.22 and 2 at 3.28 Å)", "Au": "3 Ga (2 at 2.58 and 1 at 2.59 Å) and 6 Ca (4 at 3.16 and 2 at 3.21 Å)", "Ga1": "2 Ga at 2.55 Å, 1 Au at 2.59 Å and 6 Ca (4 at 3.22 and 2 at 3.25 Å)", "Ga2": "1 Ga at 2.56 Å, 2 Au at 2.58 Å and 6 Ca (4 at 3.16 and 2 at 3.21 Å)", "Ga3": "3 Ga (2 at 2.55 and 1 at 2.56 Å) and 6 Ca (4 at 3.20 and 2 at 3.28 Å)"}, "shortest_distances_of_other_pairs_Å": {"Ca–Ca": 3.83, "Au–Au": 3.83}, "lowest_mixture_of_other_formulas": [{"formula": "CaGa2", "space_group": "P6_3/mmc", "share_of_atoms": 0.5, "formation_energy_eV_per_atom": -0.601, "structure_is_from": "the Materials Project"}, {"formula": "CaAuGa", "space_group": "Imm2", "share_of_atoms": 0.5, "formation_energy_eV_per_atom": -0.776, "structure_is_by_analogy": true}], "energy_above_that_mixture_meV_per_atom": 24}, "structure": {"cell": {"a": 3.831, "b": 4.394, "c": 7.794}, "sites": [["Ca", "1a", 0, 0, 0], ["Ca", "1b", 0, 0.5, 0.4885], ["Au", "1c", 0.5, 0, 0.3303], ["Ga", "1c", 0.5, 0, 0.663], ["Ga", "1d", 0.5, 0.5, 0.1575], ["Ga", "1d", 0.5, 0.5, 0.8295]], "relaxed_in": "r²SCAN", "before_relaxation": {"source": "a calculated one from the Alexandria database", "space_group": "Pmm2", "cell": {"a": 3.779, "b": 4.48, "c": 7.906}, "sites": [["Ca", "1a", 0, 0, 0], ["Ca", "1b", 0, 0.5, 0.4867], ["Au", "1c", 0.5, 0, 0.3286], ["Ga", "1c", 0.5, 0, 0.661], ["Ga", "1d", 0.5, 0.5, 0.1588], ["Ga", "1d", 0.5, 0.5, 0.8292]]}}, "notes_on_the_results": {"notes": ["Another structure of this formula, one built by analogy with a form of Ca₂ZnGa₃, in space group Cm, lies 18 meV per atom below the crystal. That structure has a formation energy of −0.683 eV per atom and 21.1 Å³ per atom, and is listed with 6 atoms in its primitive cell. On its own mesh of k-points, that structure's gap is zero in r²SCAN.", "The CaAuGa in the mixture lies 7 meV per atom below a measured form, which is in space group Pnma (COD 1510615).", "No moments survive from a start with parallel spins."]}, "run_times": {"relaxation_and_ground_state": ["The learned potential PET-MAD, first guess at the structure, which DFT may not use (6 atoms): 18 s on 4 vCPUs (AMD EPYC).", "r²SCAN single point, 4 runs (6 atoms): from 5 s (252 k-points, light settings) to 10 s (700 k-points) on 4 vCPUs (AMD EPYC), summing to 29 s.", "r²SCAN relaxation (6 atoms, 280 k-points, 5 steps): 12 s on 4 vCPUs (AMD EPYC).", "r²SCAN relaxation (6 atoms, 700 k-points, 5 steps): 49 s on 16 vCPUs (Intel Xeon).", "r²SCAN single point with band energies (6 atoms, 336 k-points, bands at 292 k-points): 5 s on 16 vCPUs (AMD EPYC).", "r²SCAN single point with density of states (6 atoms, 128 k-points, 1,024-point k-mesh for the density of states): 12 s on 4 vCPUs (AMD EPYC).", "r²SCAN+SOC single point with density of states (6 atoms, 128 k-points, 1,024-point k-mesh for the density of states): 20 s on 16 vCPUs (AMD EPYC).", "Together these used 24 vCPU-minutes."]}}